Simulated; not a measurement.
{"subject": "Diffusion of Ga along the Σ3 (111)[1-10] symmetric tilt boundary of Al (fcc)", "series": ["Solutes and the host's own atoms diffusing along the Σ3 (111)[1-10] symmetric tilt boundary of Al (fcc), in which the moving element changes", "Diffusion of Ga along grain boundaries of Al (fcc), in which the boundary changes", "Diffusion of Ga along the Σ3 (111)[1-10] symmetric tilt boundary of metals, in which the host changes"], "method": "Plane-wave PAW r²SCAN, at a cutoff of 360 eV, with no spin–orbit coupling, zero-point energy, tunnelling or entropy. The periodic cell has 144 sites and one defect, 9.8 Å from its images. Its size is fixed, as are the atoms at its second boundary, 13.9 Å away. The perfect crystal's cell has 108 sites, and meshes that are about as dense. A learned potential proposed the defect's forms and the hops between them, some of several atoms at once, within about 4.5 Å of the boundary. An optimiser of ours then relaxed on r²SCAN's forces the forms that might be lowest, and the forms and saddles of the lowest routes, aiming at 0.03 eV/Å, on 6 k-points and with a Gaussian smearing of 0.25 eV. Those runs had no spin. Hops in which atoms pass from site to site in a ring round the cell were left out. Each relaxed hop was traced from end to end, in steps that move no atom by more than about 1 Å, so a short one may have no points but its ends and its top. No frequencies were calculated. Each energy is a single point on 24 k-points, with a search for lower electronic states, extrapolated from a smearing of 0.15 eV. There the program solves a few k-points and interpolates to the rest, and the search's trials take a coarser mesh. The other methods are such single points on r²SCAN's deciding structures, on 24 k-points, scaled to their own volume of Al: PBEsol (300 eV, lengths × 1.0048) and RPBE (300 eV, lengths × 1.0177). Lengths, charges and moments are r²SCAN's. A route is a chain of hops that carries Ga on without end, at least partly along the named direction, and its migration barrier is its highest point over that defect's lowest form. A guest and its vacancy or extra atom travel together, within about half the cell's width, so routes on which they part are left out. Each activation energy counts from the lowest state in its own cell, so where the boundary binds the mover it can have a higher one than the crystal and still carry more. An activation energy adds the cost of forming that defect from the lowest state of Ga in the same cell, with the host's atoms taken from or given to the perfect crystal.", "known_errors": "In random cases without a gap, a second search, twice as hard and on another potential, changed the easiest direction's value by 0.03 eV on average (2% of the mean value), and by over 0.1 eV in 4 of 32, and the other direction's by 0.02 eV on average (1% of the mean value), and by over 0.1 eV in 3 of 32. In tests, mostly of metals' grain boundaries, a new search in a cell of about twice the area changed the easiest direction's value by 0.15 eV on average (8% of the mean value), and by over 0.1 eV in 7 of 12, and the other direction's by 0.13 eV on average (6% of the mean value), and by over 0.1 eV in 3 of 11. One ordered boundary or interface at 0 K isn't a real one, which is more disordered and has many routes.", "lab_check": "This sort missed its lab check, of activation energies in metals. Differences between guests in one metal were off by 0.41 eV, or 148% of their measured size. Differences between metals' self-diffusion were off by 0.50 eV, or 54% of their measured size. Most guests' measurements are of the triple product, which includes segregation, and were compared with the route's top over the guest in the perfect crystal. The median of three of our higher-energy boundaries stood for a polycrystal. Each was taken in its easiest direction, though a real polycrystal needs the harder ones too.", "clean_boundary": {"method": "r²SCAN", "crystal": "fcc", "sigma": 3, "disorientation_deg": 60.0, "energy_J_m2": 0.067, "excess_volume_A": 0.03, "work_of_separation_J_m2": 1.82, "roomiest_hole_radius_A": 2.0, "roomiest_hole_radius_in_the_bulk_A": 2.0, "repeat_in_coincidence_cells": 1, "found_by": "A search of 4,520 trials on interatomic potentials, ranked by the learned PET-MAD, varied the grains' slide, the boundary's number of atoms and its repeat, at the crystal's composition. r²SCAN relaxed the lowest candidates, and this is the lowest of those that ended soundly, or the simplest that ties with it."}, "in_the_perfect_crystal": [{"defect": "Ga on a site", "searched": {"PET-MAD": {"starts": 5, "forms": 1}, "r²SCAN": {"forms": 1}}, "forms": [{"form": "A", "Ga": {"neighbours_A": {"Al": [2.83, 2.83, 2.83, 2.83, 2.83, 2.83, 2.83, 2.83, 2.83, 2.83, 2.83, 2.84]}, "next_atom_beyond_those_A": 3.99, "Voronoi_volume_A3": 16.1, "from_the_nearest_Al_site_A": 0.0}, "over_the_lowest_form_eV": {"r²SCAN": 0.0}}], "lowest_form_over_the_lowest_state_of_Ga_here_eV": {"r²SCAN": 0.0, "PBEsol": 0.0, "RPBE": 0.0}}, {"defect": "Ga in place of Al, with one Al vacancy", "searched": {"PET-MAD": {"starts": 20, "forms": 8, "paths": 22}, "r²SCAN": {"forms": 4, "paths": 3, "further_tops_looked_at": 3}}, "forms": [{"form": "A", "Ga": {"neighbours_A": {"Al": [2.76, 2.76, 2.77, 2.77, 2.83, 2.84, 2.87, 2.87, 2.87, 2.87, 2.9]}, "next_atom_beyond_those_A": 3.9, "Voronoi_volume_A3": 17.3, "from_the_nearest_Al_site_A": 0.1}, "emptiest_Al_site_before_it_was_emptied": {"neighbours_A": {"Al": [2.82, 2.82, 2.82, 2.82, 2.82, 2.82, 2.82, 2.82, 2.82, 2.82, 2.82, 2.82]}, "next_atom_beyond_those_A": 3.99, "Voronoi_volume_A3": 15.9}, "nearest_atom_to_that_site_now_A": 2.73, "Ga_to_that_A": 2.73, "over_the_lowest_form_eV": {"r²SCAN": 0.0}}, {"form": "B", "Ga": {"neighbours_A": {"Al": [2.83, 2.83, 2.83, 2.83, 2.83, 2.83, 2.83, 2.83, 2.85, 2.85, 2.85, 2.85]}, "next_atom_beyond_those_A": 3.99, "Voronoi_volume_A3": 16.2, "from_the_nearest_Al_site_A": 0.0}, "emptiest_Al_site_before_it_was_emptied": {"neighbours_A": {"Al": [2.82, 2.82, 2.82, 2.82, 2.82, 2.82, 2.82, 2.82, 2.82, 2.82, 2.82, 2.82]}, "next_atom_beyond_those_A": 3.99, "Voronoi_volume_A3": 15.9}, "nearest_atom_to_that_site_now_A": 2.78, "Ga_to_that_A": 8.47, "over_the_lowest_form_eV": {"r²SCAN": 0.09}}, {"form": "C", "Ga": {"neighbours_A": {"Al": [2.82, 2.83, 2.83, 2.83, 2.83, 2.83, 2.83, 2.83, 2.84, 2.84, 2.85, 2.86]}, "next_atom_beyond_those_A": 3.99, "Voronoi_volume_A3": 16.1, "from_the_nearest_Al_site_A": 0.0}, "emptiest_Al_site_before_it_was_emptied": {"neighbours_A": {"Al": [2.82, 2.82, 2.82, 2.82, 2.82, 2.82, 2.82, 2.82, 2.82, 2.82, 2.82, 2.82]}, "next_atom_beyond_those_A": 3.99, "Voronoi_volume_A3": 15.9}, "nearest_atom_to_that_site_now_A": 2.77, "Ga_to_that_A": 4.89, "over_the_lowest_form_eV": {"r²SCAN": 0.09}}], "lowest_form_over_the_lowest_state_of_Ga_here_eV": {"r²SCAN": 0.64, "PBEsol": 0.69, "RPBE": 0.56}, "main_hops": [{"hop": 1, "between_forms": ["A", "A"], "atoms_that_move_A": [["Ga", 2.63]], "Ga_at_the_top": {"neighbours_A": {"Al": [2.56, 2.56, 2.56, 2.56]}, "next_atom_beyond_those_A": 3.09, "Voronoi_volume_A3": 19.9}, "top_over_its_two_ends_eV": {"r²SCAN": [0.45, 0.45]}, "top_over_the_lowest_form_eV": {"r²SCAN": 0.45}}, {"hop": 2, "between_forms": ["A", "C"], "atoms_that_move_A": [["Al", 2.72]], "Al_at_the_top": {"neighbours_A": {"Al": [2.58, 2.58, 2.59, 2.59, 3.04, 3.05, 3.07, 3.07]}, "next_atom_beyond_those_A": 3.68, "Voronoi_volume_A3": 19.9}, "top_over_its_two_ends_eV": {"r²SCAN": [0.78, 0.68]}, "top_over_the_lowest_form_eV": {"r²SCAN": 0.78}}], "lowest_route_in_any_direction": {"hops_in_a_repeat": 7, "repeat_A": 2.83, "highest_hop": 2, "migration_barrier_eV": {"r²SCAN": 0.78, "PBEsol": 0.63, "RPBE": 0.61}}}, {"defect": "Ga as an interstitial, or on a site beside an interstitial Al atom", "not_calculated": "The learned potential put this defect's forms, and any routes that it found, over 1 eV above another's."}], "at_the_boundary": [{"defect": "Ga on a site", "searched": {"PET-MAD": {"starts": 10, "forms": 2}, "r²SCAN": {"forms": 2}}, "forms": [{"form": "A", "Ga": {"height_A": 0.01, "neighbours_A": {"Al": [2.83, 2.83, 2.83, 2.83, 2.83, 2.84, 2.85, 2.85, 2.85, 2.85, 2.85, 2.85]}, "next_atom_beyond_those_A": 3.99, "Voronoi_volume_A3": 16.2, "from_the_nearest_Al_site_A": 0.02}, "over_the_lowest_form_eV": {"r²SCAN": 0.0}}, {"form": "B", "Ga": {"height_A": 2.34, "neighbours_A": {"Al": [2.81, 2.82, 2.82, 2.83, 2.83, 2.83, 2.83, 2.84, 2.84, 2.86, 2.86, 2.87]}, "next_atom_beyond_those_A": 3.97, "Voronoi_volume_A3": 16.1, "from_the_nearest_Al_site_A": 0.02}, "over_the_lowest_form_eV": {"r²SCAN": 0.04}}], "lowest_form_over_the_lowest_state_of_Ga_here_eV": {"r²SCAN": 0.0, "PBEsol": 0.0, "RPBE": 0.0}}, {"defect": "Ga in place of Al, with one Al vacancy", "searched": {"PET-MAD": {"starts": 46, "forms": 16, "paths": 55}, "r²SCAN": {"forms": 6, "paths": 3, "further_tops_looked_at": 15}}, "forms": [{"form": "A", "Ga": {"height_A": 0.08, "neighbours_A": {"Al": [2.78, 2.78, 2.78, 2.78, 2.83, 2.83, 2.87, 2.87, 2.88, 2.9, 2.9]}, "next_atom_beyond_those_A": 3.91, "Voronoi_volume_A3": 17.4, "from_the_nearest_Al_site_A": 0.09}, "emptiest_Al_site_before_it_was_emptied": {"height_A": 2.33, "neighbours_A": {"Al": [2.82, 2.82, 2.82, 2.82, 2.82, 2.82, 2.82, 2.82, 2.82, 2.84, 2.84, 2.84]}, "next_atom_beyond_those_A": 3.99, "Voronoi_volume_A3": 16.0}, "nearest_atom_to_that_site_now_A": 2.75, "Ga_to_that_A": 2.75, "over_the_lowest_form_eV": {"r²SCAN": 0.0}}, {"form": "B", "Ga": {"height_A": 2.33, "neighbours_A": {"Al": [2.76, 2.76, 2.77, 2.78, 2.81, 2.85, 2.86, 2.87, 2.88, 2.9, 2.92]}, "next_atom_beyond_those_A": 3.88, "Voronoi_volume_A3": 17.4, "from_the_nearest_Al_site_A": 0.1}, "emptiest_Al_site_before_it_was_emptied": {"height_A": 2.33, "neighbours_A": {"Al": [2.82, 2.82, 2.82, 2.82, 2.82, 2.82, 2.82, 2.82, 2.82, 2.84, 2.84, 2.84]}, "next_atom_beyond_those_A": 3.99, "Voronoi_volume_A3": 16.0}, "nearest_atom_to_that_site_now_A": 2.73, "Ga_to_that_A": 2.73, "over_the_lowest_form_eV": {"r²SCAN": 0.04}}, {"form": "C", "Ga": {"height_A": 0.0, "neighbours_A": {"Al": [2.76, 2.78, 2.78, 2.81, 2.84, 2.84, 2.86, 2.86, 2.87, 2.87, 2.89]}, "next_atom_beyond_those_A": 3.93, "Voronoi_volume_A3": 17.4, "from_the_nearest_Al_site_A": 0.07}, "emptiest_Al_site_before_it_was_emptied": {"height_A": 0.0, "neighbours_A": {"Al": [2.82, 2.82, 2.82, 2.82, 2.82, 2.82, 2.84, 2.84, 2.84, 2.84, 2.84, 2.84]}, "next_atom_beyond_those_A": 4.01, "Voronoi_volume_A3": 16.1}, "nearest_atom_to_that_site_now_A": 2.75, "Ga_to_that_A": 2.75, "over_the_lowest_form_eV": {"r²SCAN": 0.08}}, {"form": "D", "Ga": {"height_A": 2.34, "neighbours_A": {"Al": [2.81, 2.81, 2.82, 2.83, 2.83, 2.85, 2.85, 2.86, 2.86, 2.86, 2.86, 2.86]}, "next_atom_beyond_those_A": 3.97, "Voronoi_volume_A3": 16.2, "from_the_nearest_Al_site_A": 0.02}, "emptiest_Al_site_before_it_was_emptied": {"height_A": 2.33, "neighbours_A": {"Al": [2.82, 2.82, 2.82, 2.82, 2.82, 2.82, 2.82, 2.82, 2.82, 2.84, 2.84, 2.84]}, "next_atom_beyond_those_A": 3.99, "Voronoi_volume_A3": 16.0}, "nearest_atom_to_that_site_now_A": 2.77, "Ga_to_that_A": 4.88, "over_the_lowest_form_eV": {"r²SCAN": 0.11}}], "lowest_form_over_the_lowest_state_of_Ga_here_eV": {"r²SCAN": 0.59, "PBEsol": 0.63, "RPBE": 0.5}, "main_hops": [{"hop": 1, "between_forms": ["B", "B"], "atoms_that_move_A": [["Ga", 2.63]], "Ga_at_the_top": {"height_A": 2.29, "neighbours_A": {"Al": [2.55, 2.56, 2.57, 2.57, 3.05, 3.06, 3.1, 3.1]}, "next_atom_beyond_those_A": 3.7, "Voronoi_volume_A3": 19.9}, "top_over_its_two_ends_eV": {"r²SCAN": [0.4, 0.4]}, "top_over_the_lowest_form_eV": {"r²SCAN": 0.44}}, {"hop": 2, "between_forms": ["B", "D"], "atoms_that_move_A": [["Al", 2.72]], "Al_at_the_top": {"height_A": 2.28, "neighbours_A": {"Al": [2.58, 2.59, 2.6, 2.6, 3.0, 3.02, 3.07, 3.08]}, "next_atom_beyond_those_A": 3.67, "Voronoi_volume_A3": 19.9}, "top_over_its_two_ends_eV": {"r²SCAN": [0.72, 0.65]}, "top_over_the_lowest_form_eV": {"r²SCAN": 0.76}}, {"hop": 3, "between_forms": ["B", "D"], "atoms_that_move_A": [["Al", 2.75]], "Al_at_the_top": {"height_A": 2.3, "neighbours_A": {"Al": [2.58, 2.59, 2.6, 2.6, 3.03, 3.04, 3.04, 3.06]}, "next_atom_beyond_those_A": 3.65, "Voronoi_volume_A3": 19.9}, "top_over_its_two_ends_eV": {"r²SCAN": [0.72, 0.65]}, "top_over_the_lowest_form_eV": {"r²SCAN": 0.76}}], "lowest_route_along_[1-10]": {"hops_in_a_repeat": 6, "repeat_A": {"[1-10]": 1.41, "[11-2]": 2.45}, "highest_hop": 3, "migration_barrier_eV": {"r²SCAN": 0.76, "PBEsol": 0.61, "RPBE": 0.59}}, "lowest_route_along_[11-2]": {"hops_in_a_repeat": 6, "repeat_A": {"[1-10]": 1.41, "[11-2]": 2.45}, "highest_hop": 3, "migration_barrier_eV": {"r²SCAN": 0.76, "PBEsol": 0.61, "RPBE": 0.59}}}, {"defect": "Ga as an interstitial, or on a site beside an interstitial Al atom", "not_calculated": "The learned potential put this defect's forms, and any routes that it found, over 1 eV above another's."}], "result": {"in the perfect crystal": {"carried_in_r²SCAN_by": "Ga in place of Al, with one Al vacancy", "activation_energy_eV": {"r²SCAN": 1.42, "PBEsol": 1.32, "RPBE": 1.17}}, "along [1-10]": {"carried_in_r²SCAN_by": "Ga in place of Al, with one Al vacancy", "activation_energy_eV": {"r²SCAN": 1.36, "PBEsol": 1.24, "RPBE": 1.09}}, "along [11-2]": {"carried_in_r²SCAN_by": "Ga in place of Al, with one Al vacancy", "activation_energy_eV": {"r²SCAN": 1.36, "PBEsol": 1.24, "RPBE": 1.09}}, "segregation_energy_eV_negative_if_bound": {"r²SCAN": -0.03, "PBEsol": -0.03, "RPBE": -0.03}, "easiest_top_over_the_lowest_state_in_the_perfect_crystal_eV": {"r²SCAN": 1.32, "PBEsol": 1.22, "RPBE": 1.06}, "easiest_direction_less_the_perfect_crystal_eV": {"r²SCAN": -0.06, "PBEsol": -0.08, "RPBE": -0.08}, "agreement": "The methods agree on the sign. In r²SCAN, PBEsol and RPBE the activation energy is lower along the boundary. They span 0.02 eV, or 25% of the largest.", "with_the_segregation_energy_counted": {"about": "That difference plus the segregation energy is the change in the activation energy of the flux of Ga, while it's dilute and in equilibrium with the perfect crystal. A strongly bound one soon fills its sites, and then gains less.", "easiest_direction_less_the_perfect_crystal_eV": {"r²SCAN": -0.09, "PBEsol": -0.1, "RPBE": -0.1}, "agreement": "The methods agree on the sign. In r²SCAN, PBEsol and RPBE that flux has a lower activation energy along the boundary. They span 0.01 eV, or 10% of the largest."}, "log10_rates": {"about": "The common logarithm of (kT/h) exp(−E/kT), per second, with that activation energy as E. The prefactor is assumed, and entropies and correlation are left out, so it may be off by a few powers of ten.", "at_100_C": {"easiest direction": {"r²SCAN": -5.5, "PBEsol": -3.9, "RPBE": -1.8, "spread": 3.7}, "perfect crystal": {"r²SCAN": -6.3, "PBEsol": -4.9, "RPBE": -2.9, "spread": 3.4}}, "at_400_C": {"easiest direction": {"r²SCAN": 3.0, "PBEsol": 3.9, "RPBE": 5.0, "spread": 2.0}, "perfect crystal": {"r²SCAN": 2.5, "PBEsol": 3.3, "RPBE": 4.4, "spread": 1.9}}}}, "structures": {"of": "Ga in place of Al, with one Al vacancy, at the boundary, relaxed in r²SCAN", "cell_A": [[8.4739, 4.8924, 0.0], [-8.4739, 4.8924, 0.0], [0.0, 0.0, 27.7267]], "boundary_at_z_A": 13.86, "symbols": "Al Al Al Al Al Al Al Al Al Al Al Al Al Al Al Al Al Al Al Al Al Al Al Al Al Al Al Al Al Al Al Al Al Al Al Al Al Al Al Al Al Al Al Al Al Al Al Al Al Al Al Al Al Al Al Al Al Al Al Al Al Al Al Al Al Al Al Al Al Al Al Al Al Al Al Al Al Al Al Al Al Al Al Al Al Al Al Al Al Al Al Al Al Al Al Al Al Al Al Al Al Al Al Al Al Al Al Al Al Al Al Al Al Al Al Al Al Al Al Al Al Al Al Al Al Al Al Al Al Al Al Al Al Al Al Al Al Al Al Al Al Al Ga", "lowest_form_A": [[-4.94, 6.12, 0.0], [-3.53, 3.67, 0.0], [-2.12, 6.12, 0.0], [-0.71, 8.56, 0.0], [-0.71, 3.67, 0.0], [0.71, 6.12, 0.0], [2.12, 8.56, 0.0], [0.71, 1.22, 0.0], [2.12, 3.67, 0.0], [3.53, 6.12, 0.0], [4.94, 3.67, 0.0], [6.36, 6.12, 0.0], [-3.53, 5.3, 2.32], [-3.52, 6.94, 4.62], [-4.94, 6.12, 6.94], [-3.53, 5.32, 9.28], [-3.52, 6.94, 16.18], [-3.52, 5.31, 18.48], [-4.94, 6.12, 20.79], [-3.53, 6.93, 23.1], [-3.53, 5.3, 25.4], [-2.12, 2.86, 2.33], [-2.11, 4.49, 4.63], [-3.53, 3.68, 6.95], [-2.12, 2.86, 9.25], [-2.13, 4.52, 11.55], [-3.52, 3.67, 13.86], [-2.11, 4.5, 16.17], [-2.11, 2.86, 18.48], [-3.52, 3.67, 20.79], [-2.12, 4.49, 23.1], [-2.12, 2.85, 25.4], [-0.7, 5.3, 2.33], [-0.7, 6.94, 4.63], [-2.12, 6.12, 6.94], [-0.71, 5.31, 9.25], [-0.74, 6.93, 11.55], [-2.12, 6.13, 13.83], [-0.7, 6.94, 16.17], [-0.7, 5.31, 18.48], [-2.11, 6.12, 20.79], [-0.7, 6.93, 23.1], [-0.7, 5.3, 25.4], [0.7, 7.75, 2.33], [0.71, 9.38, 4.63], [-0.71, 8.56, 6.96], [0.71, 7.75, 9.25], [0.71, 9.38, 11.55], [-0.7, 8.56, 13.86], [0.72, 9.38, 16.18], [0.72, 7.75, 18.48], [-0.7, 8.56, 20.79], [0.71, 9.38, 23.1], [0.71, 7.75, 25.4], [0.71, 2.85, 2.33], [0.71, 4.49, 4.63], [-0.7, 3.67, 6.94], [0.71, 2.86, 9.25], [0.71, 4.49, 11.54], [-0.7, 3.68, 13.86], [0.72, 4.49, 16.18], [0.72, 2.86, 18.48], [-0.7, 3.68, 20.79], [0.71, 4.49, 23.1], [0.71, 2.85, 25.4], [2.12, 5.3, 2.33], [2.12, 6.93, 4.63], [0.71, 6.12, 6.94], [2.12, 5.3, 9.25], [2.12, 6.93, 11.54], [0.72, 6.12, 13.86], [2.13, 6.93, 16.19], [2.13, 5.3, 18.48], [0.71, 6.12, 20.79], [2.12, 6.93, 23.1], [2.12, 5.3, 25.4], [3.53, 7.75, 2.33], [3.54, 9.38, 4.63], [2.12, 8.56, 6.94], [3.53, 7.74, 9.25], [3.56, 9.4, 11.54], [2.12, 8.56, 13.86], [3.54, 9.39, 16.17], [3.54, 7.75, 18.48], [2.12, 8.57, 20.79], [3.54, 9.38, 23.1], [3.53, 7.75, 25.4], [2.12, 0.41, 2.33], [2.12, 2.04, 4.63], [0.71, 1.22, 6.94], [2.13, 0.41, 9.25], [2.15, 2.05, 11.54], [0.71, 1.23, 13.86], [2.13, 2.04, 16.17], [2.13, 0.41, 18.48], [0.71, 1.23, 20.79], [2.12, 2.04, 23.1], [2.12, 0.41, 25.4], [3.53, 2.86, 2.32], [3.54, 4.49, 4.63], [2.13, 3.67, 6.95], [3.55, 2.84, 9.28], [3.55, 4.46, 11.55], [2.13, 3.67, 13.86], [3.55, 4.48, 16.17], [3.54, 2.86, 18.48], [2.12, 3.67, 20.79], [3.53, 4.49, 23.1], [3.53, 2.85, 25.4], [4.94, 5.3, 2.33], [4.95, 6.94, 4.63], [3.54, 6.12, 6.94], [4.95, 5.29, 9.25], [4.95, 6.93, 11.54], [3.54, 6.12, 13.86], [4.95, 6.94, 16.18], [4.95, 5.3, 18.48], [3.54, 6.12, 20.79], [4.95, 6.93, 23.1], [4.94, 5.3, 25.4], [6.36, 2.86, 2.33], [6.36, 4.49, 4.63], [4.95, 3.67, 6.94], [6.34, 2.84, 9.28], [6.34, 4.46, 11.55], [4.96, 3.67, 13.83], [6.37, 4.49, 16.17], [6.36, 2.86, 18.48], [4.95, 3.67, 20.79], [6.36, 4.49, 23.1], [6.36, 2.85, 25.4], [7.77, 5.3, 2.33], [7.77, 6.93, 4.63], [6.36, 6.12, 6.94], [7.77, 5.3, 9.25], [7.77, 6.94, 11.54], [6.37, 6.12, 13.86], [7.78, 6.94, 16.19], [7.78, 5.3, 18.48], [6.36, 6.12, 20.79], [7.77, 6.93, 23.1], [7.77, 5.3, 25.4], [-4.9, 6.14, 13.78]], "top_of_the_easiest_route_A": [[-4.94, 6.12, 0.0], [-3.53, 3.67, 0.0], [-2.12, 6.12, 0.0], [-0.71, 8.56, 0.0], [-0.71, 3.67, 0.0], [0.71, 6.12, 0.0], [2.12, 8.56, 0.0], [0.71, 1.22, 0.0], [2.12, 3.67, 0.0], [3.53, 6.12, 0.0], [4.94, 3.67, 0.0], [6.36, 6.12, 0.0], [-3.53, 5.32, 2.32], [-3.53, 6.97, 4.61], [-4.93, 6.15, 6.95], [-3.51, 5.34, 9.26], [-4.92, 6.07, 13.87], [-3.51, 6.88, 16.17], [-3.53, 5.26, 18.5], [-4.94, 6.09, 20.8], [-3.53, 6.91, 23.11], [-3.53, 5.29, 25.41], [-2.12, 2.87, 2.33], [-2.11, 4.51, 4.62], [-3.52, 3.7, 6.94], [-2.09, 2.95, 9.33], [-3.52, 3.64, 13.85], [-2.12, 4.44, 16.2], [-2.12, 2.82, 18.5], [-3.53, 3.64, 20.8], [-2.12, 4.46, 23.11], [-2.12, 2.84, 25.41], [-0.7, 5.32, 2.32], [-0.7, 6.96, 4.61], [-2.12, 6.16, 6.9], [-0.7, 5.42, 9.14], [-0.69, 7.08, 11.48], [-2.09, 6.03, 13.78], [-0.7, 6.87, 16.15], [-0.7, 5.26, 18.49], [-2.12, 6.09, 20.8], [-0.7, 6.91, 23.11], [-0.7, 5.29, 25.41], [0.71, 7.76, 2.32], [0.72, 9.41, 4.63], [-0.7, 8.61, 6.92], [0.74, 7.81, 9.22], [0.77, 9.39, 11.55], [-0.7, 8.53, 13.86], [0.71, 9.32, 16.2], [0.71, 7.7, 18.49], [-0.7, 8.53, 20.8], [0.71, 9.36, 23.11], [0.71, 7.73, 25.41], [0.71, 2.87, 2.32], [0.71, 4.51, 4.62], [-0.7, 3.7, 6.94], [0.68, 2.95, 9.33], [-0.72, 4.5, 11.57], [-0.7, 3.55, 13.99], [0.72, 4.44, 16.2], [0.72, 2.82, 18.5], [-0.7, 3.64, 20.8], [0.71, 4.46, 23.11], [0.71, 2.84, 25.41], [2.12, 5.32, 2.32], [2.13, 6.96, 4.62], [0.73, 6.16, 6.9], [2.11, 5.34, 9.27], [2.11, 6.91, 11.53], [0.69, 6.03, 13.78], [2.11, 6.88, 16.17], [2.13, 5.26, 18.49], [0.71, 6.09, 20.8], [2.12, 6.91, 23.11], [2.12, 5.29, 25.4], [3.54, 7.76, 2.32], [3.54, 9.41, 4.63], [2.14, 8.61, 6.93], [3.56, 7.79, 9.25], [3.58, 9.38, 11.55], [2.12, 8.51, 13.87], [3.53, 9.33, 16.19], [3.53, 7.71, 18.49], [2.12, 8.53, 20.8], [3.53, 9.36, 23.11], [3.53, 7.73, 25.41], [2.12, 0.43, 2.32], [2.12, 2.07, 4.63], [0.72, 1.28, 6.96], [2.13, 0.46, 9.25], [2.11, 2.08, 11.57], [0.73, 1.16, 13.9], [2.13, 2.0, 16.19], [2.12, 0.37, 18.49], [0.71, 1.19, 20.8], [2.12, 2.02, 23.11], [2.12, 0.39, 25.41], [3.53, 2.87, 2.32], [3.53, 4.52, 4.63], [2.11, 3.71, 6.95], [3.51, 2.9, 9.25], [3.49, 4.5, 11.55], [2.12, 3.63, 13.85], [3.54, 4.44, 16.19], [3.54, 2.82, 18.49], [2.12, 3.64, 20.8], [3.53, 4.46, 23.11], [3.53, 2.84, 25.41], [4.94, 5.32, 2.33], [4.95, 6.96, 4.63], [3.53, 6.16, 6.95], [4.94, 5.35, 9.25], [4.96, 6.97, 11.57], [3.52, 6.07, 13.87], [4.94, 6.89, 16.19], [4.95, 5.26, 18.49], [3.54, 6.09, 20.8], [4.95, 6.91, 23.11], [4.94, 5.29, 25.41], [6.36, 2.87, 2.32], [6.36, 4.52, 4.63], [4.94, 3.72, 6.93], [6.35, 2.92, 9.21], [6.31, 4.5, 11.54], [4.95, 3.62, 13.87], [6.36, 4.43, 16.2], [6.36, 2.81, 18.49], [4.95, 3.64, 20.8], [6.36, 4.46, 23.11], [6.36, 2.84, 25.41], [7.77, 5.32, 2.32], [7.78, 6.96, 4.63], [6.36, 6.17, 6.96], [7.77, 5.34, 9.25], [7.78, 6.8, 11.61], [6.34, 6.06, 13.9], [7.77, 6.86, 16.24], [7.77, 5.25, 18.51], [6.36, 6.09, 20.8], [7.77, 6.91, 23.11], [7.77, 5.29, 25.4], [-3.49, 6.88, 11.52]]}, "run_times": ["search for forms and paths on the learned potential PET-MAD, 12 runs (107 to 144 atoms): 2 to 1,800 s each on 8 vCPUs (AMD EPYC, Intel Xeon).", "search for forms and paths on the learned potential PET-MAD, 2 runs (143 to 145 atoms): 390 to 3,702 s each on 16 vCPUs (AMD EPYC).", "force constants on the learned potential PET-MAD, from which DFT's optimiser starts, 5 runs (143 to 144 atoms): 45 to 184 s each on 8 vCPUs (AMD EPYC, Intel Xeon).", "r²SCAN relaxations of forms, paths and saddles in the DFT code, 6 runs (143 to 144 atoms): 16 to 89 s each on one H100.", "r²SCAN single point, with a search for lower electronic states, in the DFT code, 11 runs (107 to 144 atoms): 13 to 30 s each on one H100.", "PBEsol stresses of the perfect crystal, for its lattice, in the DFT code (1 atoms): 4 s on 16 vCPUs (AMD EPYC).", "PBEsol single point, with a search for lower electronic states, in the DFT code, 7 runs (107 to 144 atoms): 11 to 20 s each on one H100.", "RPBE stresses of the perfect crystal, for its lattice, in the DFT code (1 atoms): 4 s on 16 vCPUs (AMD EPYC).", "RPBE single point, with a search for lower electronic states, in the DFT code, 6 runs (143 to 144 atoms): 12 to 17 s each on one H100.", "PBEsol single point, with a search for lower electronic states, in the DFT code, 3 runs (107 to 144 atoms): 13 to 15 s each on one H200.", "RPBE single point, with a search for lower electronic states, in the DFT code (144 atoms): 90 s on 16 vCPUs (Intel Xeon 6975P-C).", "r²SCAN relaxations of forms, paths and saddles in the DFT code, 6 runs (107 to 108 atoms): 83 to 190 s each on 8 vCPUs (AMD EPYC).", "r²SCAN single point, with a search for lower electronic states, in the DFT code, 5 runs (107 to 108 atoms): 12 to 23 s each on one H200.", "RPBE single point, with a search for lower electronic states, in the DFT code, 3 runs (107 to 108 atoms): 10 to 16 s each on one H200.", "r²SCAN single point, with a search for lower electronic states, in the DFT code (108 atoms): 119 s on 8 vCPUs (AMD EPYC).", "PBEsol single point, with a search for lower electronic states, in the DFT code (108 atoms): 39 s on 8 vCPUs (AMD EPYC).", "RPBE single point, with a search for lower electronic states, in the DFT code (108 atoms): 50 s on 8 vCPUs (AMD EPYC)."]}